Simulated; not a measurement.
{"series": "A vacancy of O (3-fold in the interior), in a stack of monoclinic HfO₂(010) between W(110) electrodes, by its depth", "what_changes": "its depth", "about": "These values are gathered from the members' own records, and the series may have further members that aren't given here. A pair of members is compared in the methods that have both. The methods disagree on it if two put it in opposite orders, each by more than any stated margin, and it's otherwise too close to tell if one is within that margin. Signs are counted likewise. A percentage is null where the mean size is within the margin. Agreement between methods doesn't show that they're right.", "quantities": [{"quantity": "the formation energy at the electrode's Fermi level, with atoms from their elements, in eV", "methods_and_checks": ["Plane-wave PAW DFT, with waves that fade out about a cutoff of 510 eV and end at 561, a shifted 2×2×1 k-mesh and 0.2 eV of Gaussian smearing, extrapolated to none. The meta-GGA r²SCAN relaxed all the atoms, and so did the screened hybrid HSE06 for a defect that was put over 3.5 Å into the oxide. The other values, with the meta-GGA LAK's and the GGA PBEsol's, are single points on r²SCAN's structures. Each functional's last run had a search for lower electronic states, and a free spin unless a note says otherwise. A hybrid gives the oxide the widest gap of these, and is the least suited to the metal. Against 10 measured barriers for electrons, in stacks with stoichiometric interfaces, HSE06 was 1.34 eV off on average (42% of their size), mostly too low. That failed our check, as it did no better between like cases than predicting no change. Against 8 measured barriers for electrons, in stacks with oxidised interfaces, HSE06 was 0.80 eV off on average (25% of their size), mostly too low. That failed our check, as it did no better between like cases than predicting no change. A defect's shift of the barrier had the measured sign in 9 of 9 cases in HSE06, as a median over sites, though 7 of those medians were under 0.1 eV. No formation energy or size of a shift was checked. The cell is neutral, so any charge on the defect comes from the electrodes, whose Fermi level sets it. Every value is for this cell's 9.4 × 10¹³ defects per cm², with no correction to a lone defect. Inside the oxide that density favours smaller charges, lowers a positive defect's levels and raises a negative one's. No value has vibrations or temperature."], "members": [{"member": "1.7 Å from the electrode's outer plane at interface 1, where O77 had two W and one Hf", "HSE06": 4.28, "LAK": 4.46, "r²SCAN": 4.59, "PBEsol": 4.48}, {"member": "4.2 Å from the electrode's outer plane at interface 1, in the monoclinic HfO₂, where O103 had three Hf", "note": "The functionals give it different charges, as the electrode's gain shows, and so different shifts.", "HSE06": 6.19, "LAK": 6.44, "r²SCAN": 6.52}, {"member": "6.3 Å from the electrode's outer plane at interface 1, in the monoclinic HfO₂, where O116 had three Hf", "note": "Its charge state is +1 in HSE06, LAK and r²SCAN. In LAK charge 0 is only 0.02 eV higher. In r²SCAN charge 0 is only 0.05 eV higher. In LAK the spins of far atoms differ from the clean stack's, which adds noise to that energy.", "HSE06": 6.36, "LAK": 6.74, "r²SCAN": 6.77}, {"member": "9.7 Å from the electrode's outer plane at interface 1, in the monoclinic HfO₂, where O155 had three Hf", "note": "Its charge state is +1 in HSE06 and r²SCAN and 0 in LAK. In LAK charge +1 is as low, within 0.01 eV, and may well be the lower for a lone defect. In r²SCAN charge 0 is only 0.02 eV higher.", "HSE06": 6.45, "LAK": 6.76, "r²SCAN": 6.82}, {"member": "8.8 Å from the electrode's outer plane at interface 2, in the monoclinic HfO₂, where O178 had three Hf", "note": "Its charge state is +1 in HSE06 and r²SCAN and 0 in LAK. In HSE06 charge 0 is only 0.08 eV higher. In LAK charge +1 is only 0.01 eV higher, and may well be the lower for a lone defect. In r²SCAN charge 0 is only 0.02 eV higher.", "HSE06": 6.46, "LAK": 6.73, "r²SCAN": 6.8}, {"member": "7.0 Å from the electrode's outer plane at interface 2, in the monoclinic HfO₂, where O188 had three Hf", "note": "Its charge state is 0 in HSE06, LAK and r²SCAN. In HSE06 and r²SCAN the bonding also changed over 5 Å from the defect (W6–O243 and Hf230–O243), which is particular to this model, and the bands' shifts include that dipole. Atoms there moved by up to 1.1 Å, so in another cell the energy could differ by half an eV or more. In HSE06 charge +2 is only 0.20 eV higher, and may well be the lower for a lone defect. In HSE06 charge +1 is only 0.04 eV higher, and may well be the lower for a lone defect. In r²SCAN charge +1 is only 0.07 eV higher. In LAK the spins of far atoms differ from the clean stack's, which adds noise to that energy.", "HSE06": 6.53, "LAK": 6.84, "r²SCAN": 6.83}, {"member": "4.4 Å from the electrode's outer plane at interface 2, in the monoclinic HfO₂, where O215 had three Hf", "note": "The functionals give it different charges, as the electrode's gain shows, and so different shifts. It's only metastable here: a relaxation in which the vacancy hopped or its surroundings rebonded gave a lower formation energy, of about 6.24 eV in r²SCAN. The barrier's shift is this form's, and not the defect's in general. In r²SCAN another form is 0.04 eV higher, and at this cell's density shifts it by −0.22 eV instead of −0.43.", "HSE06": 6.15, "LAK": 6.53, "r²SCAN": 6.49}, {"member": "1.3 Å from the electrode's outer plane at interface 2, where O241 had three W and one Hf", "note": "In r²SCAN the bonding also changed over 5 Å from the defect (W6–O243 and Hf230–O243), which is particular to this model, and the bands' shifts include that dipole. Atoms there moved by up to 0.9 Å, so in another cell the energy could differ by half an eV or more. The barrier's shift is this form's, and not the defect's in general. In r²SCAN another form, in which no atom has left its site, is as low, within 0.01 eV, and at this cell's density shifts it by +0.03 eV instead of −0.11.", "HSE06": 4.45, "LAK": 4.44, "r²SCAN": 4.6, "PBEsol": 4.5}], "agreement": {"margin": 0.05, "all methods": {"on_each_member's_sign": {"agree": 8, "disagree": 0}, "on_each_pair's_order": {"agree": 21, "disagree": 0, "too_close_to_tell": 7}}, "LAK against HSE06": {"on_each_member's_sign": {"agree": 8, "disagree": 0}, "on_each_pair's_order": {"agree": 23, "disagree": 0, "too_close_to_tell": 5}, "mean_difference": 0.259, "mean_absolute_difference_as_percent_of_the_mean_size": 4.5, "mean_absolute_difference_in_changes_between_members_as_percent_of_their_mean_size": 14.7}, "r²SCAN against HSE06": {"on_each_member's_sign": {"agree": 8, "disagree": 0}, "on_each_pair's_order": {"agree": 21, "disagree": 0, "too_close_to_tell": 7}, "mean_difference": 0.319, "mean_absolute_difference_as_percent_of_the_mean_size": 5.4, "mean_absolute_difference_in_changes_between_members_as_percent_of_their_mean_size": 8.4}, "PBEsol against HSE06": {"on_each_member's_sign": {"agree": 2, "disagree": 0}, "on_each_pair's_order": {"agree": 0, "disagree": 0, "too_close_to_tell": 1}, "mean_difference": 0.125, "mean_absolute_difference_as_percent_of_the_mean_size": 2.9, "mean_absolute_difference_in_changes_between_members_as_percent_of_their_mean_size": 88.2}}}, {"quantity": "the shift of the electron barrier at the nearer interface, in eV", "methods_and_checks": ["Plane-wave PAW DFT, with waves that fade out about a cutoff of 510 eV and end at 561, a shifted 2×2×1 k-mesh and 0.2 eV of Gaussian smearing, extrapolated to none. The meta-GGA r²SCAN relaxed all the atoms, and so did the screened hybrid HSE06 for a defect that was put over 3.5 Å into the oxide. The other values, with the meta-GGA LAK's and the GGA PBEsol's, are single points on r²SCAN's structures. Each functional's last run had a search for lower electronic states, and a free spin unless a note says otherwise. A hybrid gives the oxide the widest gap of these, and is the least suited to the metal. Against 10 measured barriers for electrons, in stacks with stoichiometric interfaces, HSE06 was 1.34 eV off on average (42% of their size), mostly too low. That failed our check, as it did no better between like cases than predicting no change. Against 8 measured barriers for electrons, in stacks with oxidised interfaces, HSE06 was 0.80 eV off on average (25% of their size), mostly too low. That failed our check, as it did no better between like cases than predicting no change. A defect's shift of the barrier had the measured sign in 9 of 9 cases in HSE06, as a median over sites, though 7 of those medians were under 0.1 eV. No formation energy or size of a shift was checked. The cell is neutral, so any charge on the defect comes from the electrodes, whose Fermi level sets it. Every value is for this cell's 9.4 × 10¹³ defects per cm², with no correction to a lone defect. Inside the oxide that density favours smaller charges, lowers a positive defect's levels and raises a negative one's. No value has vibrations or temperature."], "members": [{"member": "1.7 Å from the electrode's outer plane at interface 1, where O77 had two W and one Hf", "HSE06": 0.0, "LAK": 0.02, "r²SCAN": 0.01, "PBEsol": 0.01}, {"member": "4.2 Å from the electrode's outer plane at interface 1, in the monoclinic HfO₂, where O103 had three Hf", "note": "The functionals give it different charges, as the electrode's gain shows, and so different shifts.", "HSE06": -0.35, "LAK": -0.05, "r²SCAN": -0.06}, {"member": "4.4 Å from the electrode's outer plane at interface 2, in the monoclinic HfO₂, where O215 had three Hf", "note": "The functionals give it different charges, as the electrode's gain shows, and so different shifts. It's only metastable here: a relaxation in which the vacancy hopped or its surroundings rebonded gave a lower formation energy, of about 6.24 eV in r²SCAN. The barrier's shift is this form's, and not the defect's in general. In r²SCAN another form is 0.04 eV higher, and at this cell's density shifts it by −0.22 eV instead of −0.43.", "HSE06": -0.48, "LAK": -0.23, "r²SCAN": -0.43}, {"member": "1.3 Å from the electrode's outer plane at interface 2, where O241 had three W and one Hf", "note": "In r²SCAN the bonding also changed over 5 Å from the defect (W6–O243 and Hf230–O243), which is particular to this model, and the bands' shifts include that dipole. Atoms there moved by up to 0.9 Å, so in another cell the energy could differ by half an eV or more. The barrier's shift is this form's, and not the defect's in general. In r²SCAN another form, in which no atom has left its site, is as low, within 0.01 eV, and at this cell's density shifts it by +0.03 eV instead of −0.11.", "HSE06": -0.11, "LAK": -0.1, "r²SCAN": -0.11, "PBEsol": -0.11}], "agreement": {"margin": 0.02, "all methods": {"on_each_member's_sign": {"agree": 3, "disagree": 0, "too_close_to_tell": 1}, "on_each_pair's_order": {"agree": 5, "disagree": 1}}, "LAK against HSE06": {"on_each_member's_sign": {"agree": 3, "disagree": 0, "too_close_to_tell": 1}, "on_each_pair's_order": {"agree": 5, "disagree": 1}, "mean_difference": 0.145, "mean_absolute_difference_as_percent_of_the_mean_size": 61.7, "mean_absolute_difference_in_changes_between_members_as_percent_of_their_mean_size": 65.5}, "r²SCAN against HSE06": {"on_each_member's_sign": {"agree": 3, "disagree": 0, "too_close_to_tell": 1}, "on_each_pair's_order": {"agree": 5, "disagree": 1}, "mean_difference": 0.0875, "mean_absolute_difference_as_percent_of_the_mean_size": 37.2, "mean_absolute_difference_in_changes_between_members_as_percent_of_their_mean_size": 54.2}, "PBEsol against HSE06": {"on_each_member's_sign": {"agree": 1, "disagree": 0, "too_close_to_tell": 1}, "on_each_pair's_order": {"agree": 1, "disagree": 0}, "mean_difference": 0.005, "mean_absolute_difference_as_percent_of_the_mean_size": 9.1, "mean_absolute_difference_in_changes_between_members_as_percent_of_their_mean_size": 9.1}}}]}